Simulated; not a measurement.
{"formula": "CuGa2AsS2", "space_group": "I-4m2", "property": "point defect", "of": {"defect": "interstitial H"}, "method": {"name": "r²SCAN supercell at one k-point, searched from several starting structures in PBEsol, corrected for its size, and set against HSE06's band edges", "program": "VASP 6.6.1, with our DFT code for the band edges and the permittivity, and pydefect 0.10.1 for the correction", "known_error": "Hydrogen's levels were 0.07 eV from measured ones on average in eight semiconductors; formation energies were 0.5 eV off for Schottky and Frenkel pairs, nearly all in halides, and a like calculation of neutral oxygen vacancies was 0.8 eV off."}, "notes": ["H₂ is taken as no richer than at 1000 K and 1 bar, and all else is at 0 K. Steam and hydrogen's other gaseous compounds are counted only as solids at 0 K, so in a crystal that hydrogen reduces easily the true formation energy is higher.", "Only its likeliest places were calculated, so a lower one may have been missed. Only the nearest neighbours are listed, so longer bonds may be left out.", "The remaining notes are on the crystal's structure and ground state.", "r²SCAN puts Cu's and Ag's filled d levels too high, so such a compound's gap is typically 0.6 to 1.1 eV too narrow, and can close."], "caution": "Some of these results are doubtful; see the notes after them.", "structure": {"cell": {"a": 3.841, "c": 16.24}, "sites": [["Cu", "2a", 0, 0, 0], ["Ga", "4e", 0, 0, 0.3393], ["As", "2c", 0, 0.5, 0.25], ["S", "4f", 0, 0.5, 0.5782]], "relaxed_in": "r²SCAN", "starting_structure": "a calculated one, made by putting other elements into a structure from the Materials Project or the Crystallography Open Database and relaxing it with the learned potential PET-OMat"}, "values": {"host_band_gap_eV": 1.16, "stable_charges": [1, -1], "transition_levels": [{"charges": "+1/-1", "above_valence_band_eV": 1.02, "below_conduction_band_eV": 0.15}], "formation_energy_with_fermi_level_at_valence_band_top_eV": {"+1": 1.05, "-1": 3.08}, "formation_energy_with_fermi_level_in_mid_gap_eV": 1.63, "growth_for_these_energies": {"favours_the_defect": "most", "chemical_potentials_from_elements_at_0_K_eV": {"H": -0.71}, "in_equilibrium_with": ["H₂ gas at 1000 K and 1 bar"]}}, "ground_state": {"method": "r²SCAN", "program": "our DFT code", "energy_above_hull_meV_per_atom": 39, "magnetic_order": "none"}, "notes_on_the_results": {"notes": ["Charges from +1 to −1 were calculated, in a supercell of 54 atoms whose images lie 11.5 Å apart. There, at one mean-value k-point, away from Γ, VASP relaxed twelve defect structures with PBEsol, and then, with r²SCAN, the best at each charge that the defect held. A relaxation stops, often at its first step in the second functional, once it is predicted to gain under 4 meV more in the first or 8 meV in the second, and that gain is counted. One that runs out of steps may have up to 50 meV left. The size correction (after Kumagai and Oba) uses a static permittivity of 9.9 to 11.4 by axis, from our DFT code's perturbation theory with r²SCAN. That functional gives this crystal a direct gap of only 0.40 eV, so the permittivity is a rough one, from a coarse k-mesh that avoids the points of high symmetry.", "Aligned by the mean electrostatic potential, HSE06's valence-band top lies 0.57 eV below r²SCAN's, and its conduction-band bottom 0.19 eV above r²SCAN's, whose gap is 0.40 eV with the supercell's settings. Unless it is said below, a deep level stays put while those edges move, so its depth changes by that edge's shift.", "The level (+1/−1) takes more than one electron at once (negative U), and there the charge 0 lies 0.13 eV higher by a hydrogen-like estimate.", "At a charge of +1, it has 1 S at 1.39 Å, and one Cu atom has moved 0.7 Å away from it. At a charge of −1, it has 2 Ga at 1.77 Å."]}, "run_times": {"this_property": ["Our DFT code, r²SCAN single point (6 atoms, 72 k-points): 6 s on 4 vCPUs (AMD EPYC).", "Our DFT code, HSE06 single point (6 atoms, 147 k-points): 26 s on 16 vCPUs (AMD EPYC).", "Our DFT code, r²SCAN single point with band energies (6 atoms, 144 k-points, bands at 4 k-points): 7 s on 4 vCPUs (AMD EPYC).", "Our DFT code, r²SCAN DFPT permittivity and Born charges with their ground state (6 atoms, 64 k-points): 2.8 min on 4 vCPUs (AMD EPYC).", "Our DFT code, r²SCAN DFPT Γ-point phonons with their ground state (6 atoms, 64 k-points): 12 min on 4 vCPUs (AMD EPYC).", "pydefect, finite-size charge corrections, 12 runs: 2 to 3 s each on 4 vCPUs (AMD EPYC), summing to 26 s.", "Its runs, timed or not, include those on the perfect crystal, and any on an element, but not those behind its hull of competing phases."]}}